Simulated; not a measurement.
{"formula": "RbAg2FeF8", "space_group": "P-1", "property": "refractive index and optical absorption", "method": {"name": "r²SCAN+U by independent particles, moved to HSE06's gap, without excitons, local fields, phonons or spin–orbit coupling", "program": "dft", "known_error": "We have no test on magnets, and in our tests on 54 other crystals with direct gaps over 1.2 eV, it missed the refractive index measured below the gap by 3% on average."}, "notes": ["The onsets share the error of HSE06's gap. In our tests on 44 magnetic insulators of 3d metals, HSE06 missed the measured gap, mostly an edge of absorption, by 0.7 eV on average, and was usually too wide.", "The remaining notes are on the crystal's structure and ground state.", "r²SCAN+U can choose the wrong magnetic order, or give one to a crystal that really has none."], "caution": "Some of these results are doubtful; see the notes after them.", "structure": {"cell": {"a": 4.897, "b": 5.053, "c": 7.696, "alpha": 94.37, "beta": 88.53, "gamma": 86.69}, "sites": [["Rb", "1a", 0, 0, 0], ["Ag", "2i", 0.4619, 0.4791, 0.7201], ["Fe", "1b", 0, 0, 0.5], ["F", "2i", 0.1752, 0.7823, 0.3054], ["F", "2i", 0.147, 0.7699, 0.6673], ["F", "2i", 0.3087, 0.2262, 0.5201], ["F", "2i", 0.5657, 0.7207, -0.0773]], "relaxed_in": "r²SCAN+U (U = 2.5 eV on Fe)", "starting_structure": "a calculated one from the Alexandria database"}, "values": {"refractive_index_at_long_wavelengths": 1.67, "electronic_permittivity": 2.79, "refractive_index_at_589_nm": 1.73, "refractive_index_at_589_nm_by_polarisation": {"at 51° from a": 1.56, "at 42° from a": 1.77, "at 43° from c": 1.85}, "birefringence_at_long_wavelengths": 0.235, "birefringence_at_589_nm": 0.29, "abbe_number": 12, "onset_of_direct_absorption_at_1_per_μm_eV": 2.92, "onset_above_band_gap_eV": 0.19, "onset_of_direct_absorption_at_10_per_μm_eV": 3.7, "direct_absorption_at_589_nm_per_μm": 0, "efficiency_of_an_ideal_solar_cell_0.5_μm_thick_by_direct_absorption_percent": 5.0}, "ground_state": {"method": "r²SCAN+U", "program": "dft", "energy_above_hull_meV_per_atom": 69, "magnetic_order": "antiferromagnetic"}, "notes_on_the_results": {"notes": ["Every transition is moved up by 1.70 eV, which makes the least direct gap 2.90 eV, as in HSE06. The band gap in HSE06 is 2.73 eV, and without phonons nothing is absorbed between the two.", "The transition across r²SCAN+U's least direct gap is weak: its Kane energy 2|p|²/m is 0.02 eV, as a mean over polarisations. No transition at that point up to 3.0 eV higher has a mean Kane energy of 1 eV.", "Some polarisation reaches 1 per μm at 2.90 eV, and at 3.50 eV all of them do, a spread of 0.60 eV. The first polarisation lies at 16° from c and the last at 42° from a, 81° apart.", "Up to 10 eV, the mean ε₂, smoothed by 0.1 eV, has peaks of 2.0 at 4.6 eV, 2.6 at 5.7 eV and 0.67 at 8.0 eV.", "Sunlight (AM1.5G) offers 3.7 mA/cm² above the band gap of 2.73 eV, of which a film 500 nm thick on a mirror, with no reflection at its front, absorbs 2.2 by direct transitions. With only the radiative loss of a perfect absorber with that gap, a film's efficiency would be 5.0%. That is as uncertain as the absorption near the edge.", "The shift exceeds the gap that it corrects, so the strength of the absorption near the edge is uncertain. Where that absorption is strong, the index is uncertain too, even at long wavelengths. In a magnet one shift for all transitions is crude, and those within an ion's own shell, which colour many such crystals, are missing.", "The remaining notes are on the crystal's structure and ground state.", "The crystal's relaxation moved far from the starting structure.", "The crystal has moments on Ag, which has no U, and in our tests on such compounds the gap in r²SCAN+U was typically a third of HSE06's."]}, "run_times": {"this_property": ["HSE06 single point with band energies (24 atoms, 18 k-points, bands at 7 k-points, spin-polarised): 71 s on 16 vCPUs (Intel Xeon).", "r²SCAN+U single point with independent-particle optics (24 atoms, 112 k-points, 56-point k-mesh for the optics, 207 bands, k·p interpolation between the k-points, spin-polarised): 2.3 min on 16 vCPUs (Intel Xeon).", "r²SCAN+U single point with independent-particle optics (24 atoms, 112 k-points, 1 k-point for the optics, 42 empty bands, spin-polarised): 78 s on 16 vCPUs (Intel Xeon).", "Together these used 76 vCPU-minutes."]}}